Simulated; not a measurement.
{"formula": "La3RuZn", "space_group": "P-1", "property": "orbital make-up of the electronic states", "method": {"name": "r²SCAN, with Löwdin's projections of the states", "program": "our DFT code", "known_error": "In our tests on 61 crystals, our DFT code and VASP agreed within 0.05 eV on a centre and 1 point on a share nine times in ten, but another choice of orbitals often changes a share by 10 to 60% of itself, and typically moves a centre by 0.1 eV, or by 0.3 for an early metal's d and 0.7 for a metal's p."}, "notes": ["Our DFT code projects the states on free atoms' orbitals, made orthogonal by Löwdin's method, and our own script averages over energy, so counts and shares are approximate.", "A shell's centre is the mean energy of the middle 80% of its filled states, over all its element's atoms, and its marks are the means around their 10% and 90% points. Its count includes its share of the bonds, so a formally empty shell has one too.", "In our tests against measurement (in arXiv:1505.05245 and arXiv:2007.11150), r²SCAN put the d states of Zn and Cd 1.6 to 3.2 eV too high.", "Energies are from the Fermi level, and states are counted down to −12 eV, or −17 for La 5d and Zn 3d. A shell may have gaps between its marks, so its centre is a mean and needn't be a level. Weight in a distant band can pull a mark far out, and the centre too.", "Densities of states are of both spins, and are converged to about 5%, except beside narrow peaks and in dips. Those at the Fermi level are averaged over about 0.1 eV, so beside a steep edge they take in its tail.", "The rest of the states lies in shells that aren't named, such as most elements' outer s, or in no orbital, as between the atoms. Most metals' empty p shells aren't projected on, so their neighbours' counts and shares take in part of that weight.", "The d shell of La is wide enough to take in part of the neighbours' states, so its weight in the filled states and at the Fermi level can be too high.", "The f shell of La is empty in the free atom, so its count is mixed in from other states, and its weight in the filled states and at the Fermi level depends much on the projection."], "structure": {"cell": {"a": 5.808, "b": 6.777, "c": 8.707, "alpha": 99.93, "beta": 104.72, "gamma": 115.35}, "sites": [["La", "2i", 0.0493, 0.1874, 0.3346], ["La", "2i", 0.275, 0.8336, 0.1116], ["La", "2i", 0.3636, 0.4756, 0.7629], ["Ru", "2i", 0.2355, 0.1606, 0.9632], ["Zn", "2i", 0.3673, 0.7769, 0.4833]], "relaxed_in": "r²SCAN", "starting_structure": "a calculated one from the Alexandria database"}, "values": {"filled_shells": {"La 5d": {"electrons_per_atom": 2.3, "centre_eV": -1.6, "lower_mark_eV": -3.5, "upper_mark_eV": -0.3}, "La 4f": {"electrons_per_atom": 0.2, "centre_eV": -1.48, "lower_mark_eV": -2.9, "upper_mark_eV": -0.2}, "Ru 4d": {"electrons_per_atom": 7.4, "centre_eV": -2.17, "lower_mark_eV": -3.0, "upper_mark_eV": -1.1}, "Zn 3d": {"electrons_per_atom": 10.0, "centre_eV": -7.07, "lower_mark_eV": -7.3, "upper_mark_eV": -6.9}}, "states_at_the_fermi_level_per_eV_per_atom": 0.74, "mean_states_per_eV_per_atom_in_ranges_from_the_fermi_level": {"−1.5 to 0 eV": 0.84, "−0.3 to 0 eV": 0.75, "0 to 0.3 eV": 0.85, "0 to 1.5 eV": 1.07}, "shares_at_the_fermi_level_percent": {"La 5d": 66, "Ru 4d": 7, "La 4f": 7, "the rest": 20}, "states_at_the_fermi_level_per_eV_per_atom_of_its_element": {"La 5d": 0.81, "La 4f": 0.087, "Ru 4d": 0.27, "Zn 3d": 0.01}}, "ground_state": {"method": "r²SCAN", "program": "our DFT code", "energy_above_hull_meV_per_atom": 47, "magnetic_order": "none"}, "notes_on_the_results": {"notes": ["Within 1.5 eV of the Fermi level the density of states, per eV and atom and averaged over about 0.1 eV, is highest (1.48) at the upper end of that range. Within 1.5 eV of the Fermi level it is lowest (0.68) at −1.45 eV."]}, "run_times": {"this_property": ["Our DFT code, r²SCAN single point with density of states (10 atoms, 245 k-points, 1,404-point k-mesh for the density of states): 1.9 min on 16 vCPUs (AMD EPYC)."]}}